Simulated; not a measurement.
{"formula": "Zr4Pd3Pt", "space_group": "Pm", "property": "optical response and colour of a metal", "method": {"name": "r²SCAN", "program": "dft", "known_error": "In our tests on 21 metals, its reflectance near 633 nm missed the measured one by 4 percentage points in the median, but by 19 to 28 in copper, TiN and AuAl₂, and in an earlier test by 38 in VN."}, "notes": ["The spectrum is that of independent particles, without local fields or spin–orbit coupling. The free electrons' damping isn't calculated, but taken as 0.1 eV. The transitions between bands are smeared by 0.1 eV, and their lifetimes, which would smooth peaks and dips, are left out.", "A reflectance is a flat surface's at normal incidence, and the colour is that of its mirror reflection in daylight. They and ε are means over polarisations. The film is free-standing and has that mean ε, and the sunlight is AM1.5G. The sphere is far smaller than the wavelength, and a value for a range is a mean over photon energy. The dip is the lowest clear local minimum from 390 to 750 nm, and its place is only rough.", "The lowest plasmon is taken as the first energy at which ε₁ rises through zero with an ε₂ under 2, or under 5 if that zero is sharp. The strongest peak of energy loss can lie far higher. Over 8 eV ε₁ often grazes zero, so the plasmon can be many eV wide, and another zero could have counted. Its energy hasn't been tested against measurement."], "structure": {"cell": {"a": 5.418, "b": 4.41, "c": 6.372, "beta": 90.04}, "sites": [["Zr", "1a", 0, 0, 0], ["Zr", "1a", 0.2038, 0, 0.495], ["Zr", "1b", 0.4921, 0.5, 0.8538], ["Zr", "1b", 0.7087, 0.5, 0.3535], ["Pd", "1a", 0.5141, 0, 0.1289], ["Pd", "1a", 0.6928, 0, 0.634], ["Pd", "1b", 0.0029, 0.5, 0.723], ["Pt", "1b", 0.1959, 0.5, 0.2209]], "relaxed_in": "r²SCAN", "starting_structure": "a guess, made by putting other elements into another crystal's structure, and relaxing or resizing it with learned potentials"}, "values": {"unscreened_plasma_energy_of_free_electrons_eV": 2.91, "least_unscreened_plasma_energy_over_polarisations_eV": 2.63, "polarisation_of_plasmon_and_onset": "in the direction in which the crystal conducts best", "lowest_plasmon_eV": 14.28, "interband_onset_eV": null, "reflectance_percent": {"450 nm": 43, "550 nm": 51, "633 nm": 54, "650 nm": 54}, "permittivity_at_633_nm": {"ε1": -1.2, "ε2": 20}, "dip_in_reflectance": {"wavelength_nm": 410, "reflectance_percent": 38}, "interband_ε2": {"0.5 eV": 66, "0.75 eV": 42, "1 eV": 35, "1.25 eV": 30, "1.5 eV": 26, "2 eV": 20, "3 eV": 10, "5 eV": 10}, "plasmonic_quality_−ε1/ε2_at_633_nm": 0.06, "colour_CIELAB": {"L*": 77, "a*": -1, "b*": 8, "C*": 8}, "sunlight_absorbed_by_an_opaque_piece_percent": 44, "daylight_through_a_10_nm_film_percent": 27, "width_of_hyperbolic_range_eV": 0.0, "absorption_of_a_small_sphere_in_water_um2_per_um3": {"400 to 700 nm": 17, "700 to 1350 nm": 5.2}, "mean_interband_ε2_from_800_to_2500_nm": 37}, "ground_state": {"method": "r²SCAN", "program": "dft", "energy_above_hull_meV_per_atom": 6, "magnetic_order": "none"}, "notes_on_the_results": {"notes": ["The free electrons' plasma energy is 2.91 eV (3.2 at 10° from a, 2.8 at 10° from c and 2.6 along b). The plasmon is given for light polarised in the direction in which the crystal conducts best. That polarisation's ε₁ first rises through zero at 2.81 eV, but with an ε₂ of 8.2 that is too damped to count as a plasmon. The lowest zero that is sharp, or has little loss, is the plasmon at 14.28 eV.", "Up to 8 eV, the mean ε₂ of the transitions between bands has a local peak of 15 at 3.5 eV. For light polarised in the direction in which the crystal conducts best, the ε₂ of the transitions between bands is already over 1 at 0.3 eV, the lowest energy that is looked at, so no onset is given. A clear window, in which it stays under 1 just above the plasmon, is looked for only where the plasmon lies under 5 eV.", "At 633 nm, by axis, ε is −4.3 + 26i at 6° from c, −1.1 + 19i nearly perpendicular to the bc plane and 1.8 + 16i along b. Depending on the polarisation, the reflectance runs from 48 to 61%, a contrast of 13 points.", "Between 0.5 and 5 eV, a small sphere of it in water absorbs with its most prominent peak at 2.77 eV, where its cross-section for each volume is 24 μm² per μm³ and ε is −1.0 + 8.5i for the polarisation that absorbs most. By 5 eV that cross-section has risen further, to 49. The sphere's plasmon needs ε₁ near −3.5 and a small ε₂.", "From 0.84 eV to 2.88 eV, ε₁ is negative for one polarisation and positive for another, and that is the widest of several such stretches. But to count as hyperbolic it has to be larger in size than ε₂ in both, and no such range is 0.05 eV wide. Within that stretch it comes nearest at 2.64 eV, where ε is −3.5 + 11i at 15° from a and 3.6 + 12i along b."]}, "run_times": {"this_property": ["r²SCAN single point with independent-particle optics (8 atoms, 392 k-points, 85 empty bands, k·p interpolation between the k-points): 98 min on 4 vCPUs (AMD EPYC)."]}}